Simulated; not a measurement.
{"formula": "LaTe2", "space_group": "Pma2", "property": "optical response and colour of a metal", "method": {"name": "r²SCAN+rVV10", "program": "dft", "known_error": "In our tests on 21 metals, its reflectance near 633 nm missed the measured one by 4 percentage points in the median, but by 19 to 28 in copper, TiN and AuAl₂, and in an earlier test by 38 in VN."}, "notes": ["The spectrum is that of independent particles, without local fields or spin–orbit coupling. The free electrons' damping isn't calculated, but taken as 0.1 eV. The transitions between bands are smeared by 0.1 eV, and their lifetimes, which would smooth peaks and dips, are left out.", "A reflectance is a flat surface's at normal incidence, and the colour is that of its mirror reflection in daylight. They and ε are means over polarisations. The film is free-standing and has that mean ε, and the sunlight is AM1.5G. The sphere is far smaller than the wavelength, and a value for a range is a mean over photon energy. The dip is the lowest clear local minimum from 390 to 750 nm, and its place is only rough.", "r²SCAN+rVV10 misplaces the f levels of La, so the transitions from or to them are unreliable.", "The remaining notes are on the crystal's structure and ground state.", "A measured crystal that otherwise matches it is reported with a distortion to a lower symmetry, which the calculated one lacks."], "caution": "Some of these results are doubtful; see the notes after them.", "values": {"unscreened_plasma_energy_of_free_electrons_eV": null, "polarisation_of_plasmon_and_onset": "none, as they are those of the mean ε", "lowest_plasmon_eV": null, "interband_onset_eV": 0.48, "reflectance_percent": {"450 nm": 34, "550 nm": 31, "633 nm": 34, "650 nm": 36}, "permittivity_at_633_nm": {"ε1": 5.4, "ε2": 5.9}, "dip_in_reflectance": {"wavelength_nm": 550, "reflectance_percent": 31}, "interband_ε2": {"0.5 eV": 1.8, "0.75 eV": 42, "1 eV": 41, "1.25 eV": 16, "1.5 eV": 9.0, "2 eV": 5.8, "3 eV": 9.8, "5 eV": 11}, "colour_CIELAB": {"L*": 63, "a*": 4, "b*": -3, "C*": 5}, "sunlight_absorbed_by_an_opaque_piece_percent": 56, "daylight_through_a_10_nm_film_percent": 53, "width_of_hyperbolic_range_eV": 0.0, "absorption_of_a_small_sphere_in_water_um2_per_um3": {"400 to 700 nm": 12, "700 to 1350 nm": 5.8}, "mean_interband_ε2_from_800_to_2500_nm": 25}, "structure": {"cell": {"a": 9.174, "b": 4.558, "c": 9.192}, "sites": [["La", "2a", 0, 0, 0], ["La", "2c", 0.25, 0.4763, 0.453], ["Te", "2a", 0, 0, 0.36], ["Te", "2b", 0, 0.5, 0.7277], ["Te", "2c", 0.25, 0.4941, 0.0931], ["Te", "2c", 0.25, 0.9426, 0.7263]], "relaxed_in": "r²SCAN+rVV10", "starting_structure": "a measured one from the Crystallography Open Database"}, "ground_state": {"method": "r²SCAN+rVV10", "program": "dft", "energy_above_hull_meV_per_atom": 0, "magnetic_order": "none"}, "notes_on_the_results": {"notes": ["In this method it is a semimetal, whose few free carriers depend on how the Fermi level is smeared. Their plasma energy comes out about 1.0 eV (1.4 along a, 1.0 along b and 0.3 along c), which is too rough to count as a value, and the plasmon gets none either.", "Up to 8 eV, the mean ε₂ of the transitions between bands has local peaks of 45 at 0.9 eV and 13 at 4.2 eV. It first reaches 1 at 0.48 eV.", "Between 0.5 and 5 eV, a small sphere of it in water absorbs with its most prominent peak at 1.84 eV, where its cross-section for each volume is 14 μm² per μm³ and ε is −0.20 + 7.8i for the polarisation that absorbs most. By 5 eV that cross-section has risen further, to 47. The sphere's plasmon needs ε₁ near −3.5 and a small ε₂.", "From 0.95 eV to 1.88 eV, ε₁ is negative for one polarisation and positive for another, and that is the widest of several such stretches. But to count as hyperbolic it has to be larger in size than ε₂ in both, and no such range is 0.05 eV wide. Within that stretch it comes nearest at 1.32 eV, where ε is −14 + 18i along a, −9.9 + 20i along b and 12 + 0.77i along c.", "The remaining notes are on the crystal's structure and ground state.", "The crystal's relaxation began in space group Pc with 24 atoms in the primitive cell, and ended within 0.03 Å of the higher symmetry of space group Pma2.", "The ground state's bands, in r²SCAN+rVV10, touch or overlap only slightly, and that functional can close a real gap."]}, "run_times": {"this_property": ["r²SCAN+rVV10 single point with independent-particle optics (12 atoms, 90 k-points, 45-point k-mesh for the optics, 238 bands, k·p interpolation between the k-points): 2.9 min on 4 vCPUs (AMD EPYC)."]}}